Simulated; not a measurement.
{"formula": "Eu2ZnP2", "space_group": "Cmc2_1", "property": "magnetic ordering temperature, exchange couplings and magnons", "method": {"name": "r²SCAN+U (U = 5.4 eV on Eu) linear response, with a classical Monte Carlo", "program": "The DFT code and UppASD 6.0.2"}, "notes": ["These values belong to the calculated collinear order, which may well not be the real one, and another order would have others.", "The spins are turned slightly, with all the electrons free to relax, and the energy is mapped on E = −Σ J e·e over pairs of unit vectors, so a positive J favours parallel spins.", "The model leaves out anisotropy, which can hold a collinear order against a small gain.", "The Curie–Weiss temperature is much rougher than an ordering temperature, and can have the wrong sign where couplings compete.", "A coupling's neighbours are the number of such pairs that an atom of its first site has, on average.", "An element's sites are numbered as they come in the structure.", "The remaining notes are on the crystal's structure and ground state.", "r²SCAN can make the volume of a compound of divalent Eu 5% too small.", "r²SCAN can choose the wrong magnetic order in a metal."], "caution": "Some of these results are doubtful; see the notes after them.", "values": {"curie_temperature_K": null, "mean_field_temperature_K": null, "curie_weiss_temperature_K": 30, "model_keeps_the_order": false, "magnon_bandwidth_meV": null, "mean_spins_with_what_they_induce_μB": {"Eu1": 7.0, "Eu2": 7.0}, "chief_couplings": [{"pair": "Eu1–Eu2", "distance_Å": 3.59, "neighbours": 1, "J_meV": 4.01}, {"pair": "Eu1–Eu2", "distance_Å": 3.98, "neighbours": 1, "J_meV": 0.92}, {"pair": "Eu1–Eu2", "distance_Å": 5.52, "neighbours": 1, "J_meV": -1.75}, {"pair": "Eu1–Eu1", "distance_Å": 3.78, "neighbours": 2, "J_meV": 1.87}, {"pair": "Eu1–Eu1", "distance_Å": 4.13, "neighbours": 2, "J_meV": 0.87}, {"pair": "Eu2–Eu2", "distance_Å": 4.13, "neighbours": 2, "J_meV": 1.13}, {"pair": "Eu2–Eu2", "distance_Å": 4.39, "neighbours": 4, "J_meV": 0.6}]}, "structure": {"cell": {"a": 4.129, "b": 15.745, "c": 7.221}, "sites": [["Eu", "4a", 0, 0.0354, 0], ["Eu", "4a", 0, 0.2055, 0.3317], ["Zn", "4a", 0, 0.4042, 0.1459], ["P", "4a", 0, 0.1674, 0.7274], ["P", "4a", 0, 0.4384, 0.7977]], "relaxed_in": "r²SCAN", "starting_structure": "a measured one from the Crystallography Open Database"}, "ground_state": {"method": "r²SCAN", "program": "dft", "energy_above_hull_meV_per_atom": 0, "magnetic_order": "ferromagnetic"}, "notes_on_the_results": {"notes": ["Europium's couplings are weak, so they can be sensitive to the PAW data, to the U, and to the orbitals on which that acts, which here are orthogonalised pseudo-atomic ones.", "In this calculation it is an insulator, with a gap of 0.11 eV. That is judged on a k-mesh, between whose points so narrow a gap may close.", "All of one atom's couplings add up to: Eu1 +7.82, Eu2 +7.69 meV. The model fades them out between 7 and 14 Å, and each sum is of the faded ones, though the chief couplings are given whole.", "Cooled in UppASD, the model ends in a spiral with a period of about 22 Å, 0.62 meV per spin below this order. That gain is 13.8% of the cooled state's energy. In that state the Eu1–Eu1 pairs at 3.78 Å that are parallel in this order have a mean cosine of +0.50, and the Eu1–Eu2 pairs at 5.52 Å that are parallel in this order have a mean cosine of −0.64.", "In a classical Monte Carlo (UppASD) the cooled state orders at 16 K, against 35 K in mean field. Since that state isn't the collinear order that was calculated, neither of its temperatures is given as a value. Couplings from small turns may not hold so far from the calculated order, so they suggest only that turning some spins would lower it.", "The response is on a k-mesh of 144 points, with a smearing of 0.05 eV. The DFT code warned that this smearing is too wide for a gap on that mesh, so the couplings may be far from those at 0 K. The DFT code warned that this mesh is coarse for partly filled bands, so the couplings may be far off.", "The remaining notes are on the crystal's structure and ground state.", "r²SCAN puts europium's filled 4f states too high, which often closes a gap, and then makes its magnetic order unreliable. In that functional the crystal's electrons nearly fill whole bands, so the real one may well be a semiconductor."]}, "run_times": {"this_property": ["r²SCAN+U single point (10 atoms, 80 k-points, spin-polarised, light settings): 41 s on 4 vCPUs (Intel Xeon).", "r²SCAN+U single point with exchange couplings (10 atoms, 144 k-points, spin-polarised): 14 min on 16 vCPUs (Intel Xeon).", "UppASD, classical Heisenberg Monte Carlo temperature scan with the model's ground state (4 spins and 386 couplings per cell, supercells of some thousands of spins): 3.3 min on 2 vCPUs (AMD EPYC).", "Together these used 4.0 vCPU-hours."]}}